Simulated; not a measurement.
{"formula": "Bi2Se3", "space_group": "C2/m", "property": "spin–orbit splittings at the band edges", "method": {"name": "r²SCAN with spin–orbit coupling", "program": "dft", "known_error": "In our tests on 11 semiconductors with no atom heavier than tellurium, r²SCAN's split-off energies were typically 5% under the measured ones (in Carrier and Wei, arXiv:cond-mat/0403409), while its gaps are usually too narrow, and its spin splittings have had only one test against measurement (Sakano et al., arXiv:1205.3005)."}, "notes": ["The bands, and so the gap, were made self-consistent with spin–orbit coupling, with no atom moved.", "The crystal has an inversion, which with time reversal keeps every level twofold, so no band's spins are split.", "Coordinates of k are in the reciprocal axes of the conventional cell.", "The remaining notes are on the crystal's structure and ground state.", "A crystal with this formula and space group has been made, but this one began from another, predicted structure, and needn't have the same arrangement of atoms.", "The ground state's two gaps alone don't show whether spin–orbit coupling has inverted the bands.", "Without spin–orbit coupling, the gap in r²SCAN+rVV10 of a compound of Pb, Bi or Po can be far wider than the real one, as it is in PbTe and Bi₂Te₃.", "With spin–orbit coupling a gap in r²SCAN+rVV10 is usually too narrow, unless the bands are inverted, so it needn't be nearer the real one than the gap without."], "caution": "Some of these results are doubtful; see the notes after them.", "values": {"r²SCAN_gap_without_the_coupling_eV": 1.14, "r²SCAN_gap_with_the_coupling_eV": 0.62, "valence_top_at": "near k = (0.37, 0, −0.38)", "conduction_bottom_at": "near k = (0.42, 0, −0.44)", "valence_spin_splitting_meV": 0, "valence_spin_splitting_coefficient_α_eV_Å": 0, "conduction_spin_splitting_meV": 0, "conduction_spin_splitting_coefficient_α_eV_Å": 0}, "measured": ["Measured on Bi2Se3 (phase not stated): band gap 0.3 eV (direct).", "Measured on Bi2Se3 (tetradymite, R-3m): band gap 0.27 eV (298 K)."], "structure": {"cell": {"a": 14.631, "b": 4.113, "c": 9.936, "beta": 95.4}, "sites": [["Bi", "4i", 0.1193, 0, 0.472], ["Bi", "4i", 0.3125, 0, 0.8677], ["Se", "4i", 0.1261, 0, 0.9515], ["Se", "4i", 0.273, 0, 0.3394], ["Se", "4i", 0.4671, 0, 0.6913]], "relaxed_in": "r²SCAN+rVV10", "starting_structure": "a calculated one from the Open Quantum Materials Database"}, "ground_state": {"method": "r²SCAN+rVV10", "program": "dft", "energy_above_hull_meV_per_atom": 33, "magnetic_order": "none"}, "notes_on_the_results": {"notes": ["In so narrow a gap the coupling may have inverted the bands, which this calculation doesn't check.", "Without the coupling, neither edge is a threefold level that lies clear of the other bands, so no split-off energy is given.", "The remaining notes are on the crystal's structure and ground state.", "The crystal lies 33 meV per atom above another structure of this formula, a measured one (COD 9011965) in space group R-3m."]}, "run_times": {"this_property": ["r²SCAN single point, 2 runs (10 atoms): 10 s (36 k-points) and 18 s (120 k-points) on 4 vCPUs (AMD EPYC).", "r²SCAN single point with band energies (10 atoms, 36 k-points, bands at 86 k-points): 11 s on 16 vCPUs (AMD EPYC).", "r²SCAN single point with band energies, 3 runs (10 atoms, 36 k-points): from 8 s (bands at 11 k-points) to 19 s (bands at 44 k-points) on 4 vCPUs (AMD EPYC), summing to 44 s.", "r²SCAN+SOC single point with band energies (10 atoms, 36 k-points, with a search for the band edges over many further k-points): 16 s on 16 vCPUs (AMD EPYC).", "Together these used 12 vCPU-minutes."]}}